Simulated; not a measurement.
{"formula": "C20H16Cl2N4O8Pt", "space_group": "P-1", "property": "effective masses", "method": {"name": "r²SCAN+rVV10 without spin–orbit coupling or phonons, as the bare bands' conductivity masses, averaged over each edge's carriers at 300 K", "program": "The DFT code and BoltzTraP2 26.3.1", "known_error": "We have no test on crystals of molecules or on bands as narrow as its electrons', whose masses depend strongly on the functional, and whose real carriers often hop as small polarons."}, "notes": ["A carrier's mass is the harmonic mean over directions.", "The distance to the next band is the least at one k-point, among the states within 0.1 eV of the edge.", "A density-of-states mass gives the effective density of states at 300 K, and can lie under the conductivity mass where a band isn't parabolic.", "Spin–orbit coupling on its heavy atoms can change the masses markedly.", "Values are capped at 50 mₑ. A heavier mass is only rough, and the interpolation's noise can make it far too light.", "Coordinates of k are in the reciprocal axes of the conventional cell.", "The remaining notes are on the crystal's structure and ground state.", "In a crystal of molecules, the gap in r²SCAN+rVV10 was typically 35 to 45% narrower than by G₀W₀ in our tests.", "With spin–orbit coupling a gap in r²SCAN+rVV10 is usually too narrow, so it needn't be nearer the real one than the gap without."], "values": {"electron_mass_mₑ": 9.3, "electron_masses_by_direction_mₑ": {"at 7° from a": 4.6, "at 19° from the normal to the ac plane": 9.9, "normal to the ab plane": "over 50"}, "electron_density_of_states_mass_mₑ": 8.0, "effective_density_of_conduction_states_at_300_K_per_cm3": 5.7e+20, "conduction_bottom_at": "zone-boundary point k = (0.5, 0, −0.5)", "distance_to_the_next_conduction_band_eV": 0.41, "hole_mass_mₑ": 3.0, "hole_masses_by_direction_mₑ": {"at 10° from b": 1.8, "at 4° from the normal to the ab plane": 2.7, "at 10° from the normal to the bc plane": 12}, "hole_density_of_states_mass_mₑ": 3.1, "effective_density_of_valence_states_at_300_K_per_cm3": 1.4e+20, "valence_top_at": "zone-boundary point k = (0, 0.5, 0)", "distance_to_the_next_valence_band_eV": 0.19}, "structure": {"cell": {"a": 7.684, "b": 8.562, "c": 9.003, "alpha": 73.1, "beta": 86.58, "gamma": 64.17}, "sites": [["N", "2i", 0.1041, 0.8888, 0.8245], ["N", "2i", 0.1983, 0.0952, 0.925], ["H", "2i", 0.0325, 0.6729, 0.8895], ["H", "2i", 0.1133, 0.5963, 0.6424], ["H", "2i", 0.2481, 0.772, 0.4395], ["H", "2i", 0.247, 0.1549, 0.121], ["H", "2i", 0.307, 0.0147, 0.498], ["H", "2i", 0.3766, 0.188, 0.5769], ["H", "2i", 0.4429, 0.3131, 0.9925], ["H", "2i", 0.4989, 0.3419, 0.7124], ["Pt", "1a", 0, 0, 0], ["C", "2i", 0.0857, 0.7504, 0.7979], ["C", "2i", 0.1358, 0.7059, 0.6602], ["C", "2i", 0.1912, 0.9769, 0.7202], ["C", "2i", 0.2119, 0.8036, 0.5485], ["C", "2i", 0.2435, 0.9384, 0.5804], ["C", "2i", 0.2437, 0.0943, 0.777], ["C", "2i", 0.2748, 0.1674, 0.0002], ["C", "2i", 0.3503, 0.1834, 0.6971], ["C", "2i", 0.3861, 0.2543, 0.928], ["C", "2i", 0.4191, 0.2676, 0.7726], ["O", "2i", 0.092, 0.5275, 0.1622], ["O", "2i", 0.2521, 0.5154, 0.3855], ["O", "2i", 0.3311, 0.247, 0.3153], ["O", "2i", 0.4223, 0.4717, 0.1617], ["Cl", "2i", 0.2744, 0.4417, 0.2558]], "relaxed_in": "r²SCAN+rVV10", "starting_structure": "a measured one from the Crystallography Open Database"}, "ground_state": {"method": "r²SCAN+rVV10", "program": "dft", "energy_above_hull_meV_per_atom": 545, "magnetic_order": "none"}, "notes_on_the_results": {"notes": ["Electrons, whose edge lies at the zone-boundary point k = (0.5, 0, −0.5): 4.58 mₑ at 7° from a, 9.94 at 19° from the normal to the ac plane and 360 normal to the ab plane, with a harmonic mean of 9.33. Their density-of-states mass, with all bands and valleys, is 7.99 mₑ. At the edge's own wavevector, the next band lies 0.47 eV higher. Among the states within 0.1 eV of the edge, that vertical distance falls to about 0.41 eV."]}, "run_times": {"this_property": ["r²SCAN+rVV10 single point with band energies, 5 runs (51 atoms, 3×3×3 k-mesh): from 30 s (bands at 61 k-points) to 72 s (bands at 320 k-points) on 16 vCPUs (Intel Xeon), summing to 4.2 min.", "BoltzTraP2, band interpolation and Boltzmann transport (51 atoms, 8 bands, 450 irreducible k-points): 5 s on 4 vCPUs (Intel Xeon).", "Together these used 68 vCPU-minutes."]}}